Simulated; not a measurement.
{"title": "Selective deposition: binding and first reactions of HfCl₄ [hafnium tetrachloride] on amorphous Si₃N₄ with 4.3 F and 4.3 NH per nm²", "notation": "A star marks what is bound to the surface.", "series": [{"series": "Selective deposition: HfCl₄ [hafnium tetrachloride] on each surface", "what_changes": "the surface"}, {"series": "Selective deposition: each precursor on amorphous Si₃N₄ with 4.3 F and 4.3 NH per nm²", "what_changes": "the precursor"}], "method": {"slab": "The slab was cut from a glass that learned NEP potentials quenched from the melt, and that r²SCAN+rVV10 relaxed to zero stress. Its lower part is held, and the cut bonds there are capped with H. The learned PET-MAD-S 1.6 annealed both the glass and the slab's top, and r²SCAN+rVV10 then chose among several forms. For this record DFT relaxed all but the 39 held atoms of the slab's 95 (Si₃₁N₄₁H₁₈F₅), in a periodic cell of 10.73 by 10.87 Å at 87° (1.16 nm²) that is 27.5 Å high.", "dft": "Plane-wave PAW DFT, with a cutoff of 570 eV (around which the plane waves fade out), the Γ point alone, Gaussian smearing of 0.01 eV and a dipole correction. Each gas is one molecule in a box, at the same cutoff. Structures were converged on r²SCAN+rVV10's own forces, to 0.03 eV/Å unless a doubt says otherwise, by our optimiser, in which a learned potential only chooses the next point. Each energy is then a single point with a search for lower electronic states, magnetic ones included. The values in HSE06-D3(BJ), optB88-vdW, rev-vdW-DF2 and ωB97M-V are such single points on r²SCAN+rVV10's structures, and not those methods' own minima or saddles.", "search_for_poses": "Poses of the whole molecule were proposed by the learned potential PET-MAD-S 1.6.0 and another learned potential, from 208 starts and by brief heating. DFT relaxed 6 of the lowest. The bound state is the lowest that stayed whole, of those and of the reactions' own starts, and a lower one may exist.", "search_for_reactions": "The sorts of reaction were chosen by rule, from the molecule's groups and the face's sites. Each was searched with the potential PET-MAD (PET-MAD-S 1.6, learned from r²SCAN without spin), with D3(BJ) added, from many docked starts at a few sites of each kind and from the lowest poses, by climbing from half-made bonds and by driving them. A second search with a learned potential proposed further paths. DFT followed the likeliest paths of the likeliest sorts, going by their tops and by how firmly their products are held. A product is its own path's, and a lower one may lie at another site. A saddle has a negative curvature in DFT, and was followed down on both sides. No barrier was searched for between the gas, the bound state and a path's own start. A lower path, or another reaction altogether, may exist.", "warnings": "The optimiser's points go through the program's interface for dynamics, which can warn of a trajectory's energy whenever the search jumps to an unrelated structure. A real change of electronic state at a given structure shows against its single point, and is then listed as a doubt.", "states": "All of these are r²SCAN+rVV10's, unless a key names another method. An atom's number is its place in the cell, and a bonded neighbour is any atom within about 1.3 times the sum of the covalent radii, which at a saddle can be a mere contact. Energies count from the surface before the step, with any arriving gas far away. An imaginary wavenumber is from DFT's curvature along a direction that the optimiser's model gave, so its size is a lower limit. A slab's gap and edges are those of the whole thin slab at its k-points, surface states and underside included, so they aren't the material's own. Where a molecule has no bound empty level, its LUMO is a state of its box. The dipole is the whole cell's, and is positive where its positive end is on top. Lists of vibrations hold the other atoms still, and so can give a smaller imaginary one. Positions are those of the molecule and the atoms that hold it, with the vacuum along +z."}, "known_errors": ["This method's transition states missed our check against measurements: r²SCAN+rVV10 put 18 of 19, mostly of small molecules on silicon and metals, lower against the gas than experiments do, and was off by 0.38 eV on average (76% of their mean size, or 3.7 decades in a rate at 250 °C), and rev-vdW-DF2 by 0.30 eV (59%). A second check judged r²SCAN+rVV10's mean errors by pass marks that we fixed beforehand. Its measurements are mostly of small molecules, and its desorptions mostly of weakly bound ones, near 200 K. The 55 free-energy barriers to desorption from metals were 22% off, mostly too high, which passes, but is no better than guessing one value for all (rev-vdW-DF2 was 30% off, mostly too low, and misses). Without Au and Ag r²SCAN+rVV10's error is 32%, which would miss. The 31 on bare oxides and graphite were 18% off, which passes (rev-vdW-DF2 was 29% off, and misses). The 20 prefactors of desorption were 1.5 decades off, mostly too high, which only just passes, but is no better than guessing one value for all. The 16 free-energy barriers to a first reaction on metals were 26% off, mostly too low, which misses (rev-vdW-DF2 was 26% off, mostly too low, and misses). The 14 free-energy barriers to a layer's decomposition on metals were 51% off, mostly too high, which misses, and is no better than guessing one value for all (rev-vdW-DF2 was 50% off, and misses). The worst was four times too high, in a perfect layer that left its fragments no free site, and 3 more layers gave no value. The 10 chances that a precursor reacts at a collision were 4.2 decades off, too high in 8, which misses, and is no better than guessing one value for all (rev-vdW-DF2 was 4.0 decades off, too high in 8, and misses). About half of those references are our estimates from the dose that saturates a face, whereas the calculation is for its best site. The 12 chances that H₂ or CH₄ reacts at a collision with a metal were 1.6 decades off, too high in 12, which passes (rev-vdW-DF2 was 1.0 decades off, too high in 10, and passes). The 43 full layers' densities were 27% off, which misses. On metals the outcome was right for 42 of 43 molecules that react on heating, and 18 of 27 that leave whole, which misses. Another 5 of its slowest cases hadn't ended. No rate was checked for a precursor of Mo, Ru or Hf, on a native oxide, or for any precursor on a layer.", "In r²SCAN+rVV10, 39 bound states moved by 0.02 eV on average (1% of the binding), and by 0.2 eV at most. The tops of 34 fastest reactions moved by 0.11 eV (11% of the barrier): four were lower by 0.1 to 0.5 eV, and three were higher, the worst by 0.8 and 1.2 eV. Once a slower reaction's top fell by 0.5 eV, which made it the fastest. Both searches share their potentials and their rules for sites, so they can miss the same path.", "Outside the rates, energies are electronic ones, extrapolated to no smearing, with no zero-point, thermal or entropy terms and no spin–orbit coupling. They hold for this slab and coverage, and the slab's size wasn't varied for this case.", "The face is one ideal slab, without steps, defects or impurities other than any that its description names, and it carries one such molecule in each cell.", "These are calculated steps on ideal slabs, and no forecast of whether or where a film grows, even where the methods agree. A rule that we built on such steps called 22 of 50 published cases of selective deposition rightly (44%), where always saying “no selectivity” gets 25.", "The fluorinated Si₃N₄ slab isn't in its lowest form. The values here count from the slab as it was prepared, unless they say otherwise."], "doubts": ["This is one patch of 1.2 nm² of one glass, whose sites differ from each other and from other patches'. Its top has tetrahedra that share an edge, which may be unusually reactive."], "binding": {"value": {"quantity": "adsorption energy, which is negative where it binds. With its sign turned it's the barrier to desorption, if none lies in the way of adsorption", "eV": {"r²SCAN+rVV10": -0.98, "HSE06-D3(BJ)": -1.17, "optB88-vdW": -0.99, "rev-vdW-DF2": -0.8, "ωB97M-V": -1.08}, "agreement": "The slab's 5 methods with dispersion agree on the sign, and span 0.37 eV, or 38% of r²SCAN+rVV10's value."}, "relaxed_poses_above_the_lowest_in_r²SCAN+rVV10_eV": "0.00, 0.00, 0.04, 0.25, 0.26, 0.32. These are the relaxations' own energies, before any search for a lower magnetic state.", "held_by": "1 bond between its Hf and the face's N and 1 hydrogen bond between its Cl and the face's H", "shortest_distances_Å": {"its Hf to the face's N": 2.38, "its Cl to the face's H": 2.4}, "states": {"the surface alone": {"bonded_neighbours_Å": {"N72": "H90 1.01, Si69 1.73, Si59 1.74", "H90": "N72 1.01"}, "bader_charges_e": {"N72": -1.98, "H90": 0.41}, "gap_eV": {"r²SCAN+rVV10": 4.07, "HSE06-D3(BJ)": 4.98}, "band_edges_from_the_vacuum_eV": {"r²SCAN+rVV10": {"highest_filled": -6.24, "lowest_empty": -2.17}, "HSE06-D3(BJ)": {"highest_filled": -6.92, "lowest_empty": -1.94}}, "dipole_e_Å": -0.63}, "the free molecule": {"bonded_neighbours_Å": {"Hf96": "Cl100 2.30, Cl99 2.30, Cl97 2.30, Cl98 2.30"}, "bader_charges_e": {"Hf96": 2.39}, "homo_lumo_gap_eV": {"r²SCAN+rVV10": 5.88, "HSE06-D3(BJ)": 6.82}}, "the bound molecule": {"bonded_neighbours_Å": {"N72": "H90 1.02, Si69 1.79, Si59 1.80, Hf96 2.38", "H90": "N72 1.02", "Hf96": "Cl100 2.32, Cl99 2.34, Cl98 2.35, Cl97 2.35, N72 2.38"}, "bader_charges_e": {"N72": -1.95, "H90": 0.41, "Hf96": 2.45, "sum over the atoms from the gas": -0.06}, "gap_eV": {"r²SCAN+rVV10": 4.1, "HSE06-D3(BJ)": 5.03}, "dipole_e_Å": -1.4}}, "vibrations": {"method": "r²SCAN+rVV10, harmonic, with imaginary wavenumbers written as negative", "moving_atoms": "HCl4HfN", "zero_point_energy_less_the_reactants_eV": 0.03, "wavenumbers_per_cm": [3401, 1047, 1032, 724, 551, 432, 375, 362, 356, 344, 142, 134, 133, 113, 98, 74, 64, 49, 40, 27, 21]}, "positions_Å": "Si59 10.63 8.54 12.43; Si69 12.88 9.35 12.86; N72 11.66 8.57 13.91; H90 11.96 7.61 14.11; Hf96 11.04 8.88 16.18; Cl97 9.87 6.88 15.76; Cl98 13.38 8.82 16.42; Cl99 9.91 10.81 15.48; Cl100 10.53 9.05 18.44"}, "reactions": [{"sort": "exchange of its Cl with the face's N–H", "equation": "N–H* + HfCl₄ → N–HfCl₃* + HCl", "reacting_bonds": {"where_the_path's_search_began": "at an NH bonded to two Si, with that group's own hydrogen", "bonds_to_form": ["H90–Cl98", "Hf96–N72"], "bonds_to_break": ["N72–H90"], "bonds_free_to_break_or_stay": ["Hf96–Cl98"]}, "outcome": "One saddle was found on the path.", "values": [{"quantity": "barrier, from the bound molecule to the highest saddle", "eV": {"r²SCAN+rVV10": 1.22, "HSE06-D3(BJ)": 1.19, "optB88-vdW": 1.15, "rev-vdW-DF2": 1.12, "ωB97M-V": 1.35}, "agreement": "The slab's 5 methods with dispersion span 0.23 eV, or 19% of r²SCAN+rVV10's value."}, {"quantity": "energy of the highest saddle, from the reactants apart", "eV": {"r²SCAN+rVV10": 0.24, "HSE06-D3(BJ)": 0.02, "optB88-vdW": 0.16, "rev-vdW-DF2": 0.32, "ωB97M-V": 0.27}, "agreement": "The slab's 5 methods with dispersion agree on the sign, and span 0.30 eV, or 125% of r²SCAN+rVV10's value."}, {"quantity": "reaction energy with all the products on the surface, from the reactants apart", "eV": {"r²SCAN+rVV10": 0.03, "HSE06-D3(BJ)": -0.24, "optB88-vdW": -0.11, "rev-vdW-DF2": 0.08, "ωB97M-V": -0.07}, "agreement": "The slab's 5 methods with dispersion disagree on the sign, and span 0.32 eV."}, {"quantity": "reaction energy with the by-product in the gas, from the reactants apart", "eV": {"r²SCAN+rVV10": 0.36, "HSE06-D3(BJ)": 0.11, "optB88-vdW": 0.25, "rev-vdW-DF2": 0.37, "ωB97M-V": 0.26}, "agreement": "The slab's 5 methods with dispersion agree on the sign, and span 0.26 eV, or 72% of r²SCAN+rVV10's value."}, {"quantity": "desorption energy of the by-product, which includes the surface's relaxation afterwards, with no barrier searched for", "eV": {"r²SCAN+rVV10": 0.33, "HSE06-D3(BJ)": 0.35, "optB88-vdW": 0.36, "rev-vdW-DF2": 0.29, "ωB97M-V": 0.33}, "agreement": "The slab's 5 methods with dispersion agree on the sign, and span 0.07 eV, or 21% of r²SCAN+rVV10's value."}], "states": [{"state": "the path's start", "is": "a minimum", "energy_eV": -0.94, "lengths_Å": {"H90–Cl98": 2.75, "Hf96–N72": 2.45, "N72–H90": 1.02, "Hf96–Cl98": 2.31}, "bonded_neighbours_Å": {"N72": "H90 1.02, Si69 1.79, Si59 1.82, Hf96 2.45", "H90": "N72 1.02", "Hf96": "Cl98 2.31, Cl100 2.32, Cl97 2.40, Cl99 2.40, N72 2.45, F93 2.57", "Cl98": "Hf96 2.31"}, "bader_charges_e": {"N72": -1.95, "H90": 0.41, "Hf96": 2.49, "Cl98": -0.59, "sum over the atoms from the gas": -0.05}, "gap_eV": {"r²SCAN+rVV10": 4.04, "HSE06-D3(BJ)": 4.97}, "dipole_e_Å": -1.44, "other_bonds_since_the_reactants": "F93–Hf96 formed"}, {"state": "the saddle", "is": "a saddle", "energy_eV": 0.24, "lengths_Å": {"H90–Cl98": 1.41, "Hf96–N72": 2.07, "N72–H90": 1.55, "Hf96–Cl98": 2.96}, "angles_deg": {"N72–H90–Cl98": 152, "Hf96–Cl98–H90": 54, "H90–N72–Hf96": 83, "Cl98–Hf96–N72": 67}, "imaginary_wavenumber_per_cm": 219, "bonded_neighbours_Å": {"N72": "Si69 1.77, Si59 1.79, Hf96 2.07", "H90": "Cl98 1.41", "Hf96": "N72 2.07, Cl99 2.32, Cl100 2.32, Cl97 2.32, Cl98 2.96", "Cl98": "H90 1.41, Hf96 2.96"}, "bader_charges_e": {"N72": -2.11, "H90": 0.4, "Hf96": 2.44, "Cl98": -0.5}, "gap_eV": {"r²SCAN+rVV10": 4.01, "HSE06-D3(BJ)": 4.99}, "dipole_e_Å": -1.13}, {"state": "the path's end", "is": "a minimum", "energy_eV": 0.03, "lengths_Å": {"H90–Cl98": 1.29, "Hf96–N72": 1.97, "N72–H90": 3.87, "Hf96–Cl98": 3.94}, "bonded_neighbours_Å": {"N72": "Si69 1.76, Si59 1.76, Hf96 1.97", "H90": "Cl98 1.29", "Hf96": "N72 1.97, Cl99 2.32, Cl97 2.32, Cl100 2.34", "Cl98": "H90 1.29"}, "bader_charges_e": {"N72": -2.13, "H90": 0.33, "Hf96": 2.42, "Cl98": -0.32}, "gap_eV": {"r²SCAN+rVV10": 4.01, "HSE06-D3(BJ)": 4.96}, "dipole_e_Å": -0.85}, {"state": "the surface after the step", "is": "a minimum", "lengths_Å": {"Hf96–N72": 1.97}, "bonded_neighbours_Å": {"N72": "Si69 1.75, Si59 1.76, Hf96 1.97", "Hf96": "N72 1.97, Cl100 2.32, Cl97 2.32, Cl99 2.33"}, "bader_charges_e": {"N72": -2.13, "Hf96": 2.42}, "gap_eV": {"r²SCAN+rVV10": 4.05, "HSE06-D3(BJ)": 4.98}, "band_edges_from_the_vacuum_eV": {"r²SCAN+rVV10": {"highest_filled": -6.74, "lowest_empty": -2.69}, "HSE06-D3(BJ)": {"highest_filled": -7.41, "lowest_empty": -2.44}}, "dipole_e_Å": -0.95}, {"state": "the leaving gas", "is": "a molecule of HCl", "lengths_Å": {"H90–Cl98": 1.28}, "bonded_neighbours_Å": {"H90": "Cl98 1.28", "Cl98": "H90 1.28"}, "bader_charges_e": {"H90": 0.29, "Cl98": -0.29}, "homo_lumo_gap_eV": {"r²SCAN+rVV10": 7.77, "HSE06-D3(BJ)": 8.29}}], "vibrations_at_its_top": {"method": "r²SCAN+rVV10, harmonic, with imaginary wavenumbers written as negative", "moving_atoms": "HCl4HfN", "zero_point_energy_less_the_reactants_eV": -0.13, "wavenumbers_per_cm": [1478, 910, 843, 727, 542, 395, 382, 366, 346, 156, 145, 116, 106, 87, 84, 74, 51, 40, 26, 18, -188]}, "positions_Å": {"the saddle": "Si59 -0.09 8.56 12.40; Si69 2.13 9.37 12.82; N72 0.86 8.78 13.89; H90 -0.16 9.68 14.65; Hf96 1.11 7.93 15.76; Cl97 3.16 6.91 15.41; Cl98 -1.11 9.89 15.67; Cl99 -0.47 6.29 16.18; Cl100 1.73 9.34 17.50", "the surface after the step": "Si59 -0.09 8.57 12.42; Si69 2.13 9.36 12.83; N72 0.88 8.73 13.88; Hf96 0.94 7.98 15.70; Cl97 3.11 7.16 15.93; Cl99 -0.80 6.45 15.85; Cl100 0.59 9.74 17.17"}}, {"sort": "a swap of its Cl for the face's F", "equation": "F* + HfCl₄ → Cl* + HfFCl₃", "reacting_bonds": {"where_the_path's_search_began": "in place of a F atom bonded to one Si", "bonds_to_form": ["Hf96–F95", "Cl99–Si71"], "bonds_to_break": ["F95–Si71"], "bonds_free_to_break_or_stay": ["Hf96–Cl99"]}, "outcome": "One saddle was found on the path.", "values": [{"quantity": "barrier, from the bound molecule to the highest saddle", "eV": {"r²SCAN+rVV10": 1.13, "HSE06-D3(BJ)": 1.14, "optB88-vdW": 1.13, "rev-vdW-DF2": 1.09, "ωB97M-V": 1.08}, "agreement": "The slab's 5 methods with dispersion span 0.06 eV, or 5% of r²SCAN+rVV10's value."}, {"quantity": "energy of the highest saddle, from the reactants apart", "eV": {"r²SCAN+rVV10": 0.16, "HSE06-D3(BJ)": -0.02, "optB88-vdW": 0.14, "rev-vdW-DF2": 0.29, "ωB97M-V": -0.01}, "agreement": "The slab's 5 methods with dispersion lie on both sides of zero, and span 0.31 eV, or 194% of r²SCAN+rVV10's value."}, {"quantity": "reaction energy with all the products on the surface, from the reactants apart", "eV": {"r²SCAN+rVV10": -0.62, "HSE06-D3(BJ)": -0.8, "optB88-vdW": -0.64, "rev-vdW-DF2": -0.48, "ωB97M-V": -0.76}, "agreement": "The slab's 5 methods with dispersion agree on the sign, and span 0.32 eV, or 52% of r²SCAN+rVV10's value."}, {"quantity": "reaction energy with the by-product in the gas, from the reactants apart", "eV": {"r²SCAN+rVV10": 0.35, "HSE06-D3(BJ)": 0.29, "optB88-vdW": 0.29, "rev-vdW-DF2": 0.28, "ωB97M-V": 0.31}, "agreement": "The slab's 5 methods with dispersion agree on the sign, and span 0.07 eV, or 20% of r²SCAN+rVV10's value."}, {"quantity": "desorption energy of the by-product, which includes the surface's relaxation afterwards, with no barrier searched for", "eV": {"r²SCAN+rVV10": 0.97, "HSE06-D3(BJ)": 1.09, "optB88-vdW": 0.94, "rev-vdW-DF2": 0.76, "ωB97M-V": 1.08}, "agreement": "The slab's 5 methods with dispersion agree on the sign, and span 0.33 eV, or 34% of r²SCAN+rVV10's value."}], "states": [{"state": "the saddle", "is": "a saddle", "energy_eV": 0.16, "lengths_Å": {"Hf96–F95": 2.2, "Cl99–Si71": 2.45, "F95–Si71": 1.75, "Hf96–Cl99": 2.57}, "angles_deg": {"Si71–F95–Hf96": 99, "Cl99–Hf96–F95": 65, "F95–Si71–Cl99": 74, "Hf96–Cl99–Si71": 74}, "imaginary_wavenumber_per_cm": 54, "bonded_neighbours_Å": {"Si71": "F95 1.75, N66 1.76, N58 1.82, N70 1.83, Cl99 2.45", "F95": "Si71 1.75, Hf96 2.20", "Hf96": "F95 2.20, Cl97 2.31, Cl98 2.34, Cl100 2.35, Cl99 2.57, N70 2.42", "Cl99": "Si71 2.45, Hf96 2.57"}, "bader_charges_e": {"Si71": 3.14, "F95": -0.85, "Hf96": 2.5, "Cl99": -0.67}, "gap_eV": {"r²SCAN+rVV10": 3.77, "HSE06-D3(BJ)": 4.78}, "dipole_e_Å": -1.06, "other_bonds_since_the_reactants": "N70–Hf96 formed"}, {"state": "the path's end", "is": "a minimum", "energy_eV": -0.62, "lengths_Å": {"Hf96–F95": 1.91, "Cl99–Si71": 2.07, "F95–Si71": 3.03, "Hf96–Cl99": 2.95}, "bonded_neighbours_Å": {"Si71": "N66 1.72, N58 1.77, N70 1.83, Cl99 2.07", "F95": "Hf96 1.91", "Hf96": "F95 1.91, Cl97 2.32, Cl100 2.36, Cl98 2.45, Cl99 2.95, N70 2.40", "Cl99": "Si71 2.07, Hf96 2.95"}, "bader_charges_e": {"Si71": 3.12, "F95": -0.71, "Hf96": 2.53, "Cl99": -0.75}, "gap_eV": {"r²SCAN+rVV10": 3.96, "HSE06-D3(BJ)": 4.92}, "dipole_e_Å": -1.14, "other_bonds_since_the_reactants": "N70–Hf96 formed"}, {"state": "the surface after the step", "is": "a minimum", "lengths_Å": {"Cl99–Si71": 2.04}, "bonded_neighbours_Å": {"Si71": "N66 1.74, N70 1.77, N58 1.80, Cl99 2.04", "Cl99": "Si71 2.04"}, "bader_charges_e": {"Si71": 3.14, "Cl99": -0.78}, "gap_eV": {"r²SCAN+rVV10": 4.05, "HSE06-D3(BJ)": 4.96}, "band_edges_from_the_vacuum_eV": {"r²SCAN+rVV10": {"highest_filled": -6.2, "lowest_empty": -2.15}, "HSE06-D3(BJ)": {"highest_filled": -6.86, "lowest_empty": -1.9}}, "dipole_e_Å": -0.6}]}, {"sort": "scission of its Hf–Cl bond", "equation": "HfCl₄ → HfCl₃* + Cl*, opening one of the face's Si–N bonds", "reacting_bonds": {"where_the_path's_search_began": "with the molecule's Hf brought to an NH bonded to two Si, and its Cl to a Si atom bonded to four N and one Si, across the bond between those", "bonds_to_form": ["Hf96–N72", "Cl97–Si59"], "bonds_to_break": ["Hf96–Cl97", "N72–Si59"]}, "outcome": "One saddle was found on the path.", "doubts": ["Some of these results are doubtful; see the notes after them."], "values": [{"quantity": "barrier, from the bound molecule to the highest saddle", "eV": {"r²SCAN+rVV10": 1.23, "HSE06-D3(BJ)": 1.28, "optB88-vdW": 1.18, "rev-vdW-DF2": 1.14, "ωB97M-V": 1.31}, "agreement": "The slab's 5 methods with dispersion span 0.17 eV, or 14% of r²SCAN+rVV10's value."}, {"quantity": "energy of the highest saddle, from the reactants apart", "eV": {"r²SCAN+rVV10": 0.26, "HSE06-D3(BJ)": 0.11, "optB88-vdW": 0.19, "rev-vdW-DF2": 0.35, "ωB97M-V": 0.23}, "agreement": "The slab's 5 methods with dispersion agree on the sign, and span 0.24 eV, or 92% of r²SCAN+rVV10's value."}, {"quantity": "reaction energy with all the products on the surface, from the reactants apart", "eV": {"r²SCAN+rVV10": -0.46, "HSE06-D3(BJ)": -0.63, "optB88-vdW": -0.49, "rev-vdW-DF2": -0.31, "ωB97M-V": -0.53}, "agreement": "The slab's 5 methods with dispersion agree on the sign, and span 0.32 eV, or 70% of r²SCAN+rVV10's value."}], "notes": ["Where two minima follow each other on the path, the saddle between them wasn't located. They can differ in conformation or in bonding."], "states": [{"state": "the saddle", "is": "a saddle", "energy_eV": 0.26, "lengths_Å": {"Hf96–N72": 2.08, "Cl97–Si59": 2.35, "Hf96–Cl97": 2.68, "N72–Si59": 2.47}, "angles_deg": {"Cl97–Hf96–N72": 69, "Si59–N72–Hf96": 106, "Hf96–Cl97–Si59": 92, "N72–Si59–Cl97": 70}, "imaginary_wavenumber_per_cm": 145, "bonded_neighbours_Å": {"Si59": "N55 1.71, N49 1.72, N50 1.73, Cl97 2.35", "N72": "H90 1.02, Si69 1.70, Hf96 2.08", "Hf96": "N72 2.08, Cl98 2.32, Cl100 2.32, Cl99 2.34, Cl97 2.68", "Cl97": "Si59 2.35, Hf96 2.68"}, "bader_charges_e": {"Si59": 3.07, "N72": -1.79, "Hf96": 2.45, "Cl97": -0.73, "sum over the atoms from the gas": -0.13}, "gap_eV": {"r²SCAN+rVV10": 3.81, "HSE06-D3(BJ)": 4.73}, "dipole_e_Å": -1.18}, {"state": "the path's end", "is": "a minimum", "energy_eV": -0.46, "lengths_Å": {"Hf96–N72": 2.03, "Cl97–Si59": 2.07, "Hf96–Cl97": 4.62, "N72–Si59": 3.43}, "bonded_neighbours_Å": {"Si59": "N55 1.70, N50 1.71, N49 1.72, Cl97 2.07", "N72": "H90 1.01, Si69 1.68, Hf96 2.03", "Hf96": "N72 2.03, N70 2.59, Cl99 2.31, Cl100 2.32, Cl98 2.39", "Cl97": "Si59 2.07"}, "bader_charges_e": {"Si59": 3.17, "N72": -1.78, "Hf96": 2.44, "Cl97": -0.78, "sum over the atoms from the gas": -0.23}, "gap_eV": {"r²SCAN+rVV10": 4.16, "HSE06-D3(BJ)": 5.05}, "dipole_e_Å": -1.35, "other_bonds_since_the_reactants": "N70–Hf96 formed"}], "notes_on_the_results": {"doubts": ["Hf96–Cl97 parted between intermediate 1 and the path's end, where no saddle was located, so the saddles given are those of other parts of the step."]}}], "rates": {"about": "Rates are by transition-state theory, from each named method's energies on r²SCAN+rVV10's structures, with a value for each temperature. The spread is the range of the methods' logarithms. rev-vdW-DF2 and optB88-vdW are close kin, so their agreement shows little. Gases are ideal, with their translation, rigid rotation, symmetry number and spin. Calculated vibrations are r²SCAN+rVV10's harmonic ones, of the whole molecule and of the surface's light atoms that it engages. A small imaginary one counts as real, and any under 50 cm⁻¹ is raised to that. Estimated vibrations come from a rule of ours, which turns a gas's rigid motions into soft vibrations and is fitted to calculated ones, so their prefactors are only typical ones. On 919 calculated states, most of them outside that fit, it misses the free energy's thermal part by 12% on average (about 13-fold in a rate at 280 °C), and by far more with bulky ligands, so it's shifted to match a like calculated state where there is one. Every site is taken to cover 0.2 nm², to match the calculated one, to ignore its neighbours and to trap each molecule that strikes it while it's empty. Desorption follows from that by detailed balance. “At once” marks a constant over kT/h, about 10¹³ s⁻¹, where this theory fails and no spread is given. A reaction's rate is how fast an unreacted site is converted for good, if that were its only reaction. A product can fall back until its by-product leaves, or until a further step uses it up, which is assumed to take a second. Only the time that a site spends unreacted is counted, so a rate can exceed that step's. The rate includes the wait for a molecule, so it can't exceed the collisions, and methods that all reach that limit may still differ on the barrier. Tunnelling, other conformers and a weakly bound molecule's free gliding are left out, so the spread isn't the whole error. These are single steps on an ideal face, and not rates of growth.", "celsius": [150, 250, 350, 450], "gas_pressure_Pa": 10, "log10_collisions_with_a_site_per_second": [4.2, 4.1, 4.1, 4.0], "the_whole_molecule": {"vibrations": "calculated", "entropy_of_adsorption_J_per_mol_K_at_250_C_and_1_bar": -171, "desorption": {"log10_prefactor_per_second_at_250_C": 16.8, "arrhenius_activation_energy_eV_at_250_C": {"r²SCAN+rVV10": 0.86, "rev-vdW-DF2": 0.68, "optB88-vdW": 0.87, "HSE06-D3(BJ)": 1.05, "ωB97M-V": 0.96}, "log10_rate_constant_per_second": {"r²SCAN+rVV10": [6.5, 8.5, 9.8, 10.8], "rev-vdW-DF2": [8.7, 10.2, 11.3, 12.0], "optB88-vdW": [6.4, 8.4, 9.8, 10.7], "HSE06-D3(BJ)": [4.3, 6.7, 8.3, 9.4], "ωB97M-V": [5.3, 7.5, 9.0, 10.0], "spread": [4.4, 3.5, 3.0, 2.6]}}, "log10_share_of_sites_taken_if_it_did_not_react": {"r²SCAN+rVV10": [-2.4, -4.4, -5.8, -6.7], "rev-vdW-DF2": [-4.5, -6.1, -7.2, -8.0], "optB88-vdW": [-2.3, -4.3, -5.7, -6.7], "HSE06-D3(BJ)": [-0.4, -2.6, -4.2, -5.4], "ωB97M-V": [-1.2, -3.4, -4.9, -6.0], "spread": [4.1, 3.5, 3.0, 2.6]}}, "reactions": [{"equation": "N–H* + HfCl₄ → N–HfCl₃* + HCl", "vibrations": "calculated and estimated", "over_its_transition_state_from_the_bound_molecule": {"log10_prefactor_per_second_at_250_C": 13.1, "arrhenius_activation_energy_eV_at_250_C": {"r²SCAN+rVV10": 1.09, "rev-vdW-DF2": 0.98, "optB88-vdW": 1.01, "HSE06-D3(BJ)": 1.05, "ωB97M-V": 1.22}, "log10_rate_constant_per_second": {"r²SCAN+rVV10": [0.1, 2.6, 4.3, 5.5], "rev-vdW-DF2": [1.4, 3.6, 5.2, 6.3], "optB88-vdW": [1.1, 3.4, 4.9, 6.1], "HSE06-D3(BJ)": [0.5, 2.9, 4.6, 5.8], "ωB97M-V": [-1.4, 1.4, 3.3, 4.6], "spread": [2.8, 2.2, 1.9, 1.7]}}, "log10_reverse_rate_constant_per_second": {"r²SCAN+rVV10": [10.2, 10.7, 11.1, 11.4], "rev-vdW-DF2": [9.8, 10.4, 10.9, 11.2], "optB88-vdW": [9.5, 10.1, 10.6, 11.0], "HSE06-D3(BJ)": [9.5, 10.2, 10.7, 11.0], "ωB97M-V": [8.6, 9.5, 10.0, 10.5], "spread": [1.6, 1.2, 1.1, 0.9]}, "desorption_of_its_by_product": {"log10_prefactor_per_second_at_250_C": 14.8, "arrhenius_activation_energy_eV_at_250_C": {"r²SCAN+rVV10": 0.31, "rev-vdW-DF2": 0.28, "optB88-vdW": 0.35, "HSE06-D3(BJ)": 0.34, "ωB97M-V": 0.32}, "log10_rate_constant_per_second": {"r²SCAN+rVV10": [11.1, 11.8, 12.3, 12.6], "rev-vdW-DF2": [11.4, 12.1, 12.5, 12.8], "optB88-vdW": [10.7, 11.5, 12.0, 12.4], "HSE06-D3(BJ)": [10.7, 11.5, 12.0, 12.4], "ωB97M-V": [11.0, 11.7, 12.2, 12.6], "spread": [0.7, 0.6, 0.5, 0.4]}}, "log10_chance_that_a_colliding_molecule_reacts_before_it_leaves": {"r²SCAN+rVV10": [-6.4, -5.9, -5.6, -5.3], "rev-vdW-DF2": [-7.3, -6.6, -6.1, -5.8], "optB88-vdW": [-5.4, -5.1, -4.9, -4.7], "HSE06-D3(BJ)": [-3.8, -3.8, -3.7, -3.7], "ωB97M-V": [-6.7, -6.2, -5.8, -5.4], "spread": [3.5, 2.8, 2.4, 2.1]}, "log10_rate_per_site_per_second_if_it_were_the_only_reaction": {"r²SCAN+rVV10": [-2.3, -1.8, -1.5, -1.2], "rev-vdW-DF2": [-3.1, -2.5, -2.1, -1.7], "optB88-vdW": [-1.3, -1.0, -0.8, -0.6], "HSE06-D3(BJ)": [0.2, 0.3, 0.3, 0.3], "ωB97M-V": [-2.6, -2.1, -1.7, -1.4], "spread": [3.3, 2.8, 2.4, 2.0]}}, {"equation": "F* + HfCl₄ → Cl* + HfFCl₃", "vibrations": "calculated", "over_its_transition_state_from_the_bound_molecule": {"log10_prefactor_per_second_at_250_C": 12.0, "log10_rate_constant_per_second": {"r²SCAN+rVV10": [-1.3, 1.3, 3.0, 4.3], "rev-vdW-DF2": [-0.8, 1.7, 3.3, 4.6], "optB88-vdW": [-1.2, 1.3, 3.1, 4.3], "HSE06-D3(BJ)": [-1.4, 1.2, 2.9, 4.2], "ωB97M-V": [-0.5, 1.9, 3.5, 4.7], "spread": [0.9, 0.7, 0.6, 0.5]}}, "log10_rate_per_site_per_second_if_it_were_the_only_reaction": {"r²SCAN+rVV10": [-3.6, -3.1, -2.8, -2.5], "rev-vdW-DF2": [-5.3, -4.4, -3.9, -3.4], "optB88-vdW": [-3.5, -3.0, -2.6, -2.4], "HSE06-D3(BJ)": [-1.7, -1.4, -1.3, -1.2], "ωB97M-V": [-1.7, -1.6, -1.4, -1.3], "spread": [3.6, 3.0, 2.6, 2.2]}}, {"equation": "HfCl₄ → HfCl₃* + Cl*, opening one of the face's Si–N bonds", "note": "By r²SCAN+rVV10 at 150 °C its product mostly falls back, so its rate rests on the assumed further step, and would be higher if that is quicker.", "vibrations": "calculated and estimated", "over_its_transition_state_from_the_bound_molecule": {"log10_prefactor_per_second_at_250_C": 12.0, "log10_rate_constant_per_second": {"r²SCAN+rVV10": [-2.4, 0.3, 2.2, 3.6], "rev-vdW-DF2": [-1.4, 1.2, 2.9, 4.2], "optB88-vdW": [-1.7, 0.9, 2.7, 4.0], "HSE06-D3(BJ)": [-3.0, -0.1, 1.9, 3.3], "ωB97M-V": [-3.3, -0.4, 1.6, 3.0], "spread": [1.9, 1.6, 1.3, 1.2]}}, "log10_rate_per_site_per_second_if_it_were_the_only_reaction": {"r²SCAN+rVV10": [-8.8, -9.8, -10.5, -11.0], "rev-vdW-DF2": [-10.7, -11.3, -11.7, -12.0], "optB88-vdW": [-8.5, -9.6, -10.3, -10.8], "HSE06-D3(BJ)": [-7.0, -8.2, -9.1, -9.8], "ωB97M-V": [-8.0, -9.2, -9.9, -10.5], "spread": [3.7, 3.1, 2.6, 2.2]}}]}, "run_times": ["placing of the adsorbate's starts, by geometry alone: 2 s on 4 vCPUs (Intel Xeon).", "relaxations with a learned potential, and not DFT, 2 runs (100 atoms): 2 to 15 s each on one shared H100.", "anneals by molecular dynamics, and relaxations with a learned potential, and not DFT, 4 runs (95 to 100 atoms): 25 to 49 s each on one shared H100.", "search for poses with the learned potential PET-MAD-S 1.6.0 and D3 (100 atoms): 1,027 s on 16 vCPUs (Intel Xeon).", "r²SCAN+rVV10 relaxation, with the learned potential PET-MAD choosing the steps, 15 runs (95 to 100 atoms): 34 to 140 s each on 16 vCPUs (AMD EPYC, Intel Xeon).", "r²SCAN+rVV10 single point, with a search for lower electronic states, 20 runs (95 to 100 atoms): 35 to 223 s each on 16 vCPUs (AMD EPYC, Intel Xeon).", "r²SCAN+rVV10 relaxation of a molecule in the DFT code, with the learned potential PET-MAD choosing the steps, 3 runs (2 to 5 atoms): 19 to 65 s each on 8 vCPUs (AMD EPYC, Intel Xeon).", "r²SCAN+rVV10 single point of a molecule in the DFT code, with a search for lower electronic states, 3 runs (2 to 5 atoms): 42 to 134 s each on 8 vCPUs (AMD EPYC, Intel Xeon).", "search for the step's paths with the learned potential PET-MAD and D3(BJ), 3 runs (100 atoms): 3,039 to 4,185 s each on 16 vCPUs (AMD EPYC).", "first guesses at the step's saddles with the learned potential PET-MAD and D3(BJ), 3 runs (100 atoms): 404 to 495 s each on 16 vCPUs (AMD EPYC, Intel Xeon).", "searches for saddles and their ends with a learned potential, and not DFT, 9 runs (100 atoms): 11 to 184 s each on one shared H100.", "turning groups about their bonds, with no energies, 3 runs: 2 to 4 s each on 4 vCPUs (AMD EPYC).", "checks of the proposed structures with the learned potential PET-MAD and D3(BJ), 3 runs (100 atoms): 177 to 343 s each on 8 vCPUs (AMD EPYC).", "r²SCAN+rVV10 search for saddles and their ends in the DFT code, with the learned potential PET-MAD choosing the steps, 3 runs (100 atoms): 682 to 3,414 s each on 32 vCPUs (Intel Xeon).", "rev-vdW-DF2 single point of a molecule in the DFT code, with a search for lower electronic states, 3 runs (2 to 5 atoms): 29 to 55 s each on 8 vCPUs (Intel Xeon).", "optB88-vdW single point of a molecule in the DFT code, with a search for lower electronic states, 3 runs (2 to 5 atoms): 31 to 61 s each on 8 vCPUs (Intel Xeon).", "HSE06-D3(BJ) single point of a molecule in the DFT code, with a search for lower electronic states, 3 runs (2 to 5 atoms): 29 to 91 s each on 8 vCPUs (Intel Xeon).", "ωB97M-V single point of a molecule in the DFT code, with a search for lower electronic states, 3 runs (2 to 5 atoms): 119 to 320 s each on 8 vCPUs (Intel Xeon).", "rev-vdW-DF2 single point, with a search for lower electronic states, 2 runs (95 to 100 atoms): 29 to 41 s each on 16 vCPUs (AMD EPYC).", "optB88-vdW single point, with a search for lower electronic states, 2 runs (95 to 100 atoms): 26 to 75 s each on 16 vCPUs (AMD EPYC, Intel Xeon).", "HSE06-D3(BJ) single point, with a search for lower electronic states (95 atoms): 12 s on one H200.", "ωB97M-V single point, with a search for lower electronic states (95 atoms): 27 s on one H200.", "rev-vdW-DF2 single points on 3 structures in the DFT code, with a search for lower electronic states (100 atoms): 104 s on 16 vCPUs (AMD EPYC).", "optB88-vdW single points on 3 structures in the DFT code, with a search for lower electronic states (100 atoms): 118 s on 16 vCPUs (AMD EPYC).", "HSE06-D3(BJ) single points on 3 structures in the DFT code, with a search for lower electronic states (100 atoms): 1,025 s on 16 vCPUs (Intel Xeon).", "ωB97M-V single points on 3 structures in the DFT code, with a search for lower electronic states (100 atoms): 3,975 s on 16 vCPUs (Intel Xeon).", "rev-vdW-DF2 single points on 4 structures in the DFT code, with a search for lower electronic states, 2 runs (100 atoms): 124 to 143 s each on 16 vCPUs (AMD EPYC).", "optB88-vdW single points on 4 structures in the DFT code, with a search for lower electronic states, 2 runs (100 atoms): 377 to 385 s each on 16 vCPUs (Intel Xeon).", "HSE06-D3(BJ) single points on 4 structures in the DFT code, with a search for lower electronic states, 2 runs (100 atoms): 573 to 583 s each on 16 vCPUs (AMD EPYC).", "ωB97M-V single points on 4 structures in the DFT code, with a search for lower electronic states, 2 runs (100 atoms): 4,565 to 5,392 s each on 16 vCPUs (Intel Xeon).", "r²SCAN+rVV10 force constants by finite differences in the DFT code, 8 runs (95 to 100 atoms): 89 to 1,245 s each on 16 vCPUs (AMD EPYC, Intel Xeon).", "r²SCAN+rVV10 force constants by finite differences in the DFT code, 2 runs (5 atoms): 237 to 393 s each on 8 vCPUs (Intel Xeon).", "HSE06-D3(BJ) single point, with a search for lower electronic states (100 atoms): 369 s on 16 vCPUs (Intel Xeon).", "ωB97M-V single point, with a search for lower electronic states (100 atoms): 396 s on 16 vCPUs (AMD EPYC)."]}